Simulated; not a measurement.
{"formula": "NpV2PoO8", "space_group": "Imm2", "property": "effective masses", "method": {"name": "r²SCAN without spin–orbit coupling or phonons, as the bare bands' conductivity masses, averaged over each edge's carriers at 300 K", "program": "The DFT code and BoltzTraP2 26.3.1", "known_error": "Our tests don't cover masses that fail their checks, or that are from a gap under 0.1 eV."}, "notes": ["Carrier masses, by BoltzTraP2 on the DFT code's bands in r²SCAN without spin–orbit coupling, whose gap is 0.09 eV. They are averaged over the carriers in all of a band edge's valleys at 300 K, with one relaxation time. Below, k is in the reciprocal axes of the conventional cell. The figures in these notes are only a guide, and aren't given as values.", "In reality an actinide's 5f bands are much changed by spin–orbit coupling and by correlation, which are left out, so the figures for any edge that is made of them are only a rough guide.", "The remaining notes are on the crystal's structure and ground state.", "One compound that might be among its lowest competing phases, V₂Po₄O₉ (structure by analogy, space group Pnma, with 120 atoms in its primitive cell), went uncalculated, so the energy above the hull may be too low.", "Nearly all the compounds of Po from which the hull is built are copies of like elements' compounds, so a missing competing phase is likelier than usual.", "A partly filled 5f shell has several states in r²SCAN, and a calculation can end in one that is up to 0.1 eV per atom above the lowest, with another gap and another ranking of the magnetic orders. An order of the 5f electrons can distort a crystal far more here than it really does: in our tests it strained a cubic one by 3.5%.", "The ground state's moments on neptunium are the spins alone, without the orbital moments that spin–orbit coupling brings. The real moments on neptunium, and their order, may be quite different, or they may vanish.", "r²SCAN puts the filled 5f levels of neptunium too high and the empty ones too low, so the real gap may be much wider than r²SCAN's, as it was by 1.5 to 2 eV in our tests of three dioxides.", "r²SCAN can choose the wrong magnetic order, or give one to a crystal that really has none."], "caution": "Some of these results are doubtful; see the notes after them.", "structure": {"cell": {"a": 7.199, "b": 7.225, "c": 6.499}, "sites": [["Np", "2a", 0, 0, 0], ["V", "2a", 0, 0, 0.4987], ["V", "2b", 0, 0.5, 0.7368], ["Po", "2b", 0, 0.5, 0.2176], ["O", "4c", 0.1843, 0, 0.6783], ["O", "4c", 0.3084, 0, 0.0817], ["O", "4d", 0, 0.1817, 0.3294], ["O", "4d", 0, 0.3265, 0.9505]], "relaxed_in": "r²SCAN", "starting_structure": "a calculated one, made by putting other elements into a structure from the Materials Project or the Crystallography Open Database, with its cell estimated from like compounds, by learned potentials and a fit to DFT's volumes"}, "values": {"electron_mass_mₑ": null, "hole_mass_mₑ": null}, "ground_state": {"method": "r²SCAN", "program": "dft", "energy_above_hull_meV_per_atom": 74, "magnetic_order": "ferromagnetic", "kind_of_order_is_decided_in_this_method": false}, "notes_on_the_results": {"notes": ["Electrons, whose edge lies at the zone-boundary point k = (0.5, 0.5, 0.5): 0.57 mₑ along c, 2.53 along a and 2.76 along b, with a harmonic mean of 1.19. Their density-of-states mass, that of one band with both spins which would hold as many carriers as all their valleys do, is 1.60 mₑ. At the edge's own wavevector, the next band of its spin lies 0.38 eV higher. Among the states within 0.1 eV of the edge, that vertical distance falls to about 0.28 eV. The other spin's edge lies about 0.50 eV higher.", "Holes, whose edge lies at Γ: 1.34 mₑ along b, 2.42 along c and 4.33 along a, with a harmonic mean of 2.15. Their density-of-states mass, that of one band with both spins which would hold as many carriers as all their valleys do, is 1.57 mₑ. At the edge's own wavevector, the next band of its spin lies 0.46 eV lower. Among the states within 0.1 eV of the edge, that vertical distance falls to about 0.33 eV. The other spin's edge lies about 3.30 eV lower.", "With a gap under 0.1 eV the masses are unsure, since a slight error in the levels could close it, or change a light mass greatly.", "The remaining notes are on the crystal's structure and ground state.", "The crystal's relaxation began in space group I-4m2 with 12 atoms in the primitive cell, and didn't keep that symmetry.", "The magnetic order is undecided, since the lowest states are too close to rank with confidence."]}, "run_times": {"this_property": ["r²SCAN single point with band energies, 6 runs (12 atoms, 500 k-points, spin-polarised): from 69 s (bands at 101 k-points) to 2.3 min (bands at 320 k-points) on 16 vCPUs, summing to 9.1 min.", "BoltzTraP2, band interpolation and Boltzmann transport (12 atoms, 7 bands, 672 irreducible k-points): 25 s on 4 vCPUs (AMD EPYC).", "Together these used 2.5 vCPU-hours."]}}